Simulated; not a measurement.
{"step": "RuCl(CO)* → RuCl* + CO*", "covered_by": "I*, 6 in the cell, or 5.6 a nm²", "face": "RuAl(100)", "about": "Part of a network of reactions for the thermal atomic layer deposition of RuAl on itself. The slab was cut from the crystal at rev-vdW-DF2's lattice (a = 2.993 Å), and is 8.8 Å thick, with its lowest 57% of atoms held and Al outermost. In rev-vdW-DF2 it had the lowest surface energy of 8 endings of 5 low-index faces that aren't polar, each in its smallest cell, at chemical potentials midway between those of the film's equilibria with its two neighbouring solids. In rev-vdW-DF2's tests of this slab with Cl, CO and an adatom, a finer k-mesh than the energies' moved an energy of adsorption by up to 0.02 eV (0.9%), a wider cell (where the site was the same) by 0.02 eV (0.9%), and more held layers by 0.02 eV (1.2%), where the percentages are of those energies' mean size.", "method": "Plane-wave PAW DFT in our DFT code. rev-vdW-DF2 made the structures and vibrations, from starts that learned potentials proposed, and r²SCAN+rVV10, optB88-vdW and RPBE are single points on those structures. optB88-vdW is close kin to rev-vdW-DF2, so their agreement shows little. RPBE has no dispersion, so it binds large fragments too weakly, to the slab and to each other. A star marks what is adsorbed. Energies are electronic, with no zero-point energy unless they say so. PET-MAD ran with D3 dispersion. The slab is Al48Ru36, with its lowest 48 atoms held, in a cell of 1.07 nm² by 25 Å, with a dipole correction. Its k-mesh is 2×2 shifted for structures and 3×3 for energies, which are extrapolated from a Gaussian smearing of 0.2 eV. Each energy had a search for lower electronic states. rev-vdW-DF2's also tested for a magnet, and the other methods have spin only where it found one. In a bond or a structure the slab's atoms are marked (s) and the layer's (l), and z is from the slab's highest atom under the layer alone. Atoms count as bonded within 1.22 times the sum of their covalent radii plus 0.1 Å, and hollows of different stacking aren't told apart. Wavenumbers are with the slab held still, so by the reduced mass the stretch of a bond to one of its atoms is too low, by up to about half where that atom is much the lighter. The layer is held still too, so the stretch of a heavy atom's bond to one of its light atoms can be several times too low. The layer's copies are spectators, and whatever the equation names is added to them. Every structure has that same count, which stay whole on the slab but are arranged anew, and its energy is taken against the layer alone, as its own search arranged it, which needn't be the lowest way. What is added can squeeze the spectators into the rest of a small cell, which can cost more than on a wide face at this coverage. Only a metal atom that is added, bare or in a complex, may bond to spectators, and not if one of its ligands is their like. Any other bond to one counts as another species, and so as another step. Whether such a layer would form, or last at a process's temperature, isn't tested here. Each reactant and product is at its lowest found, in a cell of its own with the whole layer.", "the_layer_alone_in_rev-vdW-DF2": {"copies_by_their_bonds": {"I to 2 Al": 6}}, "search": "The learned potential PET-MAD began 18 scans and 40 guesses with the bonds half made, tried tops in 112 further arrangements of the spectators, and refined the lowest. DFT tried 2 of its lowest paths, and a lower one may exist. Moves between sites, of the spectators too, are taken to be faster than the step.", "known_errors": ["Against 15 barriers of small molecules on Ru, Rh, Ir and NiAl, derived from measurements (three are those of functionals that match molecular beams, one of them RPBE), the mean absolute error was 0.41 eV (46% of the mean size) in rev-vdW-DF2, 0.50 (55%) in r²SCAN+rVV10, 0.35 (39%) in optB88-vdW and 0.16 (18%) in RPBE. On average rev-vdW-DF2 put the 7 from the gas 0.56 eV (77%) too low, the 5 splittings on the surface 0.29 eV (31%) too low and the 3 recombinations 0.28 eV (22%) too high. In rev-vdW-DF2, 29 differences between them of over 0.2 eV (0.87 on average) were 58% off, and 86% had the right sign. So rev-vdW-DF2 missed our pass mark (0.2 eV and 25%, with differences under 50% off and 85% right in sign). RPBE met it. Trends between faces are barely tested. No measured case had a halogen, a precursor or a large ligand, or was on Mo or a silicide.", "In all 26 whole reactions that were checked against tabulated enthalpies (of metal halides, carbonyls and RuO₄), all four methods put the way from the gaseous precursor to the film too far uphill, by a mean 1.6 to 1.9 eV a molecule (47% to 57% of the mean size). Their spread doesn't show this error, and how it's shared among the steps is unknown.", "That check is of clean faces. Among spectators only two values were checked, water's binding among O on Ru and CO's barrier to burning among O on Rh (with 0.44 of a layer, against the measured 0.5), and the mean absolute error was 0.18 eV (20% of the mean size) in rev-vdW-DF2, 0.33 (37%) in r²SCAN+rVV10, 0.18 (21%) in optB88-vdW and 0.27 (30%) in RPBE. These are too few for a pass.", "A lower arrangement may exist. A fragment that is no step's reactant has seldom had such a start.", "Of 161 random states and tops on covered faces, a search twice as long from another seed found one lower by over 0.1 eV for 29 (18%), by 1.12 eV at most, and only a higher one for 25. It found one for 1 of the 2 that had none.", "In 14 random cases with no spin in the narrower cells, VASP's r²SCAN+rVV10 gave the saddles' heights over their two ends within 0.008 eV of this program's on average (1.0% of their mean size), and 0.04 eV at worst."], "outcome": "The top is a saddle that was converged on DFT's forces, with a negative curvature along its mode. DFT relaxations from its two sides gave the structures before and after it. Those could stop at 0.05 eV/Å, so either may be a shelf and no true minimum.", "top_above_the_reactants_eV": {"covered": {"rev-vdW-DF2": 1.73, "r²SCAN+rVV10": 1.88, "optB88-vdW": 1.83, "RPBE": 1.74, "range": "0.15 eV, 8% of their mean size (0.15 eV without RPBE)"}, "clean": {"rev-vdW-DF2": 1.6, "r²SCAN+rVV10": 1.68, "optB88-vdW": 1.64, "RPBE": 1.66}}, "top_above_the_products_eV": {"covered": {"rev-vdW-DF2": 0.76, "r²SCAN+rVV10": 0.88, "optB88-vdW": 0.84, "RPBE": 0.8, "range": "0.12 eV, 15% of their mean size (0.12 eV without RPBE)"}, "clean": {"rev-vdW-DF2": 0.36, "r²SCAN+rVV10": 0.24, "optB88-vdW": 0.48, "RPBE": 0.65}}, "reaction_energy_eV": {"covered": {"rev-vdW-DF2": 0.97, "r²SCAN+rVV10": 1.0, "optB88-vdW": 0.99, "RPBE": 0.95, "range": "0.05 eV, 5% of their mean size (0.03 eV without RPBE)", "signs": "agree"}, "clean": {"rev-vdW-DF2": 1.24, "r²SCAN+rVV10": 1.44, "optB88-vdW": 1.16, "RPBE": 1.01}}, "rise_of_the_top_from_the_clean_face_eV": {"rev-vdW-DF2": 0.96, "r²SCAN+rVV10": 0.78, "optB88-vdW": 0.97, "RPBE": 1.72, "range": "0.94 eV, 85% of their mean size (0.19 eV without RPBE)", "signs": "agree"}, "rates": {"about": "By transition-state theory, at kT/h over the highest in free energy of the top and the two sides, with no tunnelling, diffusion or count of equivalent paths. Where two fragments meet, a constant is per site, and is to be multiplied by both coverages. The adsorbate's atoms vibrate harmonically on a rigid slab, with imaginary modes and those under 50 cm⁻¹ raised to that, which understates the entropy of what is loosely bound. They leave out the layer's own vibrations and the entropy of its arrangements.", "°C": [200, 300, 400], "forward": {"rev-vdW-DF2_zero_point_change_to_the_top_eV": -0.04, "rev-vdW-DF2_prefactor_over_the_top_at_300_°C_per_s": "8.2e+12", "log10_rate_constant_per_s": {"rev-vdW-DF2": [-5.1, -1.9, 0.3], "r²SCAN+rVV10": [-6.7, -3.2, -0.8], "optB88-vdW": [-6.2, -2.9, -0.5], "RPBE": [-5.3, -2.1, 0.2], "range": [1.6, 1.3, 1.1], "range_without_RPBE": [1.6, 1.3, 1.1]}}, "backward": {"rev-vdW-DF2_zero_point_change_to_the_top_eV": -0.02, "rev-vdW-DF2_prefactor_over_the_top_at_300_°C_per_s": "3.2e+12", "log10_rate_constant_per_s": {"rev-vdW-DF2": [4.6, 6.0, 7.0], "r²SCAN+rVV10": [3.4, 5.0, 6.1], "optB88-vdW": [3.7, 5.3, 6.4], "RPBE": [4.2, 5.7, 6.7], "range": [1.2, 1.0, 0.9], "range_without_RPBE": [1.2, 1.0, 0.9]}}}, "in_rev-vdW-DF2": {"apart": {"RuCl(CO)*": "Ru to 1 Al; O to 1 Al; Cl to 1 Al; Ru to a spectator's I (×2)", "RuCl*": "Ru to 2 Al and 1 Ru; Cl to 1 Al; Ru to a spectator's I (×2)", "CO*": "C to 1 Ru"}, "along_the_path": {"before": {"eV_against_the_top_on_the_structures_mesh": -0.01, "parting_Ru1–C2_Å": 2.15, "bonded": "Ru to 4 Al and 2 Ru; C to 1 Ru; Cl to 1 Al; Ru to a spectator's I (×2)"}, "top": {"eV_against_the_top_on_the_structures_mesh": 0.0, "parting_Ru1–C2_Å": 2.37, "bonded": "Ru to 4 Al and 2 Ru; C to 1 Ru; Cl to 1 Al; Ru to a spectator's I (×2)"}, "after": {"eV_against_the_top_on_the_structures_mesh": -0.09, "parting_Ru1–C2_Å": 3.04, "bonded": "Ru to 4 Al and 1 Ru; C to 1 Ru; Cl to 1 Al; Ru to a spectator's I (×2)"}}, "at_the_top": {"bonds_to_the_slab_Å": {"Ru1–Al(s)": [2.4, 2.43, 2.66, 2.72], "Ru1–Ru(s)": [2.68, 3.07], "C2–Ru(s)": [1.91], "Cl4–Al(s)": [2.28]}, "own_bonds_Å": {"Ru1–C2": 2.37, "C2–O3": 1.19, "Ru1–Cl4": 2.63}, "bader_charge_e": -2.23, "bader_charges_e": {"Ru1": -0.97, "C2": 0.56, "O3": -1.11, "Cl4": -0.7}, "work_function_eV": {"the_layer_alone": 4.94, "with_it": 5.3}, "wavenumbers_cm-1": "61 107 130 160 176 199 208 260 311 450 467 1762", "to_the_nearest_spectators_Å": ["Ru1–I(l) 2.70", "Ru1–I(l) 2.90", "O3–I(l) 3.38"], "structure_Å": "Ru1 0.00 0.00 1.25; C2 -1.34 -1.96 1.28; O3 -1.63 -2.35 2.36; Cl4 -2.21 0.59 2.54; Ru(s) -1.39 -1.99 -0.63; Ru(s) 0.16 0.34 -1.40; Al(s) -2.21 0.30 0.28; Al(s) -0.24 2.40 0.00; Al(s) 2.21 0.74 -0.02; Al(s) 1.06 -1.88 0.22; I(l) 1.28 2.03 2.49; I(l) 1.56 -1.82 2.89; I(l) -1.76 -5.73 2.36"}}, "doubts": ["Some of these results are doubtful; see the notes after them."], "notes_on_the_results": {"doubts": ["CO*, with the layer, moves an atom of the slab by about 0.83 Å, so it doesn't simply lie on the face as that was cut.", "On a rigid slab the saddle has no imaginary mode, so its lowest one is left out of the rates.", "The top, with the layer, moves an atom of the slab by about 0.83 Å, so it doesn't simply lie on the face as that was cut."]}, "run_times": ["a search for a fragment's layers with the learned potential PET-MAD (96 atoms): 1,724 s on 16 vCPUs (AMD EPYC).", "anneals by molecular dynamics, and relaxations with a learned potential, and not DFT (90 atoms): 68 s on one shared H100.", "relaxations with a learned potential, and not DFT (90 atoms): 2 s on one shared H100.", "rev-vdW-DF2 relaxation of a slab in our DFT code, 5 runs (90 atoms): 54 to 157 s each on 16 vCPUs (AMD EPYC).", "rev-vdW-DF2 single point on a slab in our DFT code, with a search for lower electronic states, 3 runs (90 to 94 atoms): 25 to 547 s each on 16 vCPUs (AMD EPYC).", "a search for a fragment's poses with the learned potential PET-MAD (88 atoms): 343 s on 16 vCPUs (AMD EPYC).", "a search for a step's saddles with the learned potential PET-MAD, 2 runs (88 to 94 atoms): 1,080 to 1,264 s each on 16 vCPUs (AMD EPYC, Intel Xeon).", "a search for a fragment's poses among spectators with the learned potential PET-MAD (94 atoms): 594 s on 16 vCPUs (Intel Xeon).", "rev-vdW-DF2 search for a saddle and its ends in our DFT code, with the learned potential PET-MAD choosing the steps (94 atoms): 2,421 s on 16 vCPUs (AMD EPYC).", "r²SCAN+rVV10 single point on a slab in our DFT code, with a search for lower electronic states, 2 runs (90 to 94 atoms): 180 to 196 s each on 16 vCPUs (AMD EPYC).", "optB88-vdW single point on a slab in our DFT code, with a search for lower electronic states, 2 runs (90 to 94 atoms): 44 to 48 s each on 16 vCPUs (AMD EPYC).", "RPBE single point on a slab in our DFT code, with a search for lower electronic states, 2 runs (90 to 94 atoms): 51 to 146 s each on 16 vCPUs (AMD EPYC, Intel Xeon).", "rev-vdW-DF2 force constants of an adsorbate by finite differences in our DFT code (94 atoms): 383 s on 16 vCPUs (AMD EPYC)."]}